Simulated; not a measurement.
{"formula": "LaNiSn3", "space_group": "Pmn2_1", "property": "orbital make-up of the electronic states", "method": {"name": "r²SCAN, with Löwdin's projections of the states", "program": "our DFT code", "known_error": "In our tests on 61 crystals, our DFT code and VASP agreed within 0.05 eV on a centre and 1 point on a share nine times in ten, but another choice of orbitals often changes a share by 10 to 60% of itself, and typically moves a centre by 0.1 eV, or by 0.3 for an early metal's d and 0.7 for a metal's p."}, "notes": ["Our DFT code projects the states on free atoms' orbitals, made orthogonal by Löwdin's method, and our own script averages over energy, so counts and shares are approximate.", "A shell's centre is the mean energy of the middle 80% of its filled states, over all its element's atoms, and its marks are the means around their 10% and 90% points. Its count includes its share of the bonds, so a formally empty shell has one too.", "Energies are from the Fermi level, and states are counted down to −12 eV, or −17 for La 5d, Sn 5s and Sn 5p. A shell may have gaps between its marks, so its centre is a mean and needn't be a level. Weight in a distant band can pull a mark far out, and the centre too.", "Densities of states are of both spins, and are converged to about 5%, except beside narrow peaks and in dips. Those at the Fermi level are averaged over about 0.1 eV, so beside a steep edge they take in its tail.", "The rest of the states lies in shells that aren't named, such as most elements' outer s, or in no orbital, as between the atoms. Most metals' empty p shells aren't projected on, so their neighbours' counts and shares take in part of that weight.", "The d shell of La is wide enough to take in part of the neighbours' states, so its weight in the filled states and at the Fermi level can be too high.", "The f shell of La is empty in the free atom, so its count is mixed in from other states, and its weight in the filled states and at the Fermi level depends much on the projection.", "These states are calculated without spin–orbit coupling, which would split Sn 5p."], "structure": {"cell": {"a": 6.656, "b": 5.995, "c": 6.079}, "sites": [["La", "2a", 0, 0.132, 0], ["Ni", "2a", 0, 0.6013, 0.2377], ["Sn", "2a", 0, 0.8946, 0.5293], ["Sn", "4b", 0.2391, 0.3431, 0.4455]], "relaxed_in": "r²SCAN", "starting_structure": "a calculated one from the Alexandria database"}, "values": {"filled_shells": {"La 5d": {"electrons_per_atom": 2.3, "centre_eV": -2.81, "lower_mark_eV": -7.6, "upper_mark_eV": -0.7}, "La 4f": {"electrons_per_atom": 0.2, "centre_eV": -1.52, "lower_mark_eV": -4.7, "upper_mark_eV": -0.2}, "Ni 3d": {"electrons_per_atom": 8.9, "centre_eV": -2.36, "lower_mark_eV": -3.3, "upper_mark_eV": -1.4}, "Sn 5s": {"electrons_per_atom": 1.5, "centre_eV": -7.46, "lower_mark_eV": -9.6, "upper_mark_eV": -3.5}, "Sn 5p": {"electrons_per_atom": 2.6, "centre_eV": -2.9, "lower_mark_eV": -6.7, "upper_mark_eV": -0.9}}, "states_at_the_fermi_level_per_eV_per_atom": 0.29, "mean_states_per_eV_per_atom_in_ranges_from_the_fermi_level": {"−1.5 to 0 eV": 0.51, "−0.3 to 0 eV": 0.32, "0 to 0.3 eV": 0.37, "0 to 1.5 eV": 0.6}, "shares_at_the_fermi_level_percent": {"Sn 5p": 45, "La 5d": 21, "Ni 3d": 15, "Sn 5s": 8, "La 4f": 6, "the rest": 4}, "states_at_the_fermi_level_per_eV_per_atom_of_its_element": {"La 5d": 0.3, "La 4f": 0.09, "Ni 3d": 0.23, "Sn 5s": 0.038, "Sn 5p": 0.22}}, "ground_state": {"method": "r²SCAN", "program": "our DFT code", "energy_above_hull_meV_per_atom": 40, "magnetic_order": "none"}, "notes_on_the_results": {"notes": ["Within 1.5 eV of the Fermi level the density of states, per eV and atom and averaged over about 0.1 eV, is highest (1.12) at the lower end of that range. Within 1.5 eV of the Fermi level it is lowest (0.27) at −0.55 eV.", "The remaining notes are on the crystal's structure and ground state.", "The crystal lies 40 meV per atom above another structure of this formula, one from OQMD in space group Cmmm."]}, "run_times": {"this_property": ["Our DFT code, r²SCAN single point with density of states (10 atoms, 6×6×6 k-mesh, 1,210-point k-mesh for the density of states): 58 s on 16 vCPUs (Intel Xeon)."]}}